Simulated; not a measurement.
{"formula": "GaOCl", "space_group": "Pmmn", "property": "electric field gradients and quadrupole couplings", "method": {"name": "r²SCAN+rVV10", "program": "dft", "known_error": "In our tests on 74 crystals, 83 quadrupole couplings of various elements lay typically 10% from the measured ones, and within 25% four times in five, though small ones can be far off."}, "notes": ["The gradients are for atoms at rest. Vzz is the tensor's principal value of largest size. A coupling is the size of eQVzz/h, for the isotope's tabulated quadrupole moment Q (Stone, IAEA, INDC(NDS)-0833, 2021).", "The remaining notes are on the crystal's structure and ground state.", "The gap in r²SCAN+rVV10 is typically 20 to 30% too narrow, by our tests."], "values": {"sites": {"Ga": {"Vzz_1e21_V_per_m2": -5.34, "asymmetry": 0.32, "isotope": "69Ga", "quadrupole_coupling_size_MHz": 22.1, "highest_NQR_line_MHz": 11.2}, "O": {"Vzz_1e21_V_per_m2": 4.06, "asymmetry": 0.23, "isotope": "17O", "quadrupole_coupling_size_MHz": 2.51, "highest_NQR_line_MHz": 0.746}, "Cl": {"Vzz_1e21_V_per_m2": -12.3, "asymmetry": 0.24, "Vzz_axis": "along b", "isotope": "35Cl", "quadrupole_coupling_size_MHz": 24.4, "highest_NQR_line_MHz": 12.3}}}, "structure": {"origin_choice": 2, "cell": {"a": 3.245, "b": 3.725, "c": 7.871}, "sites": [["Ga", "2a", 0.25, 0.25, 0.1141], ["O", "2b", 0.25, 0.75, 0.0497], ["Cl", "2b", 0.25, 0.75, 0.6722]], "relaxed_in": "r²SCAN+rVV10", "starting_structure": "a calculated one from the Alexandria database"}, "ground_state": {"method": "r²SCAN+rVV10", "program": "dft", "energy_above_hull_meV_per_atom": 4, "magnetic_order": "none"}, "notes_on_the_results": {"notes": ["By Löwdin's projections, Cl's p orbital along the axis of Vzz holds 1.92 electrons, and the two across it 1.70 each on average. These counts move charge from anions to cations, so they compare only between sites with like neighbours, and to about 0.03 electron. In our tests such counts followed large changes of a gradient, but not always those of about 10%."]}, "run_times": {"this_property": ["r²SCAN+rVV10 single point with electric field gradients (6 atoms, 400 k-points): 11 s on 4 vCPUs (Intel Xeon).", "r²SCAN+rVV10 single point (6 atoms, 400 k-points): 7 s on 4 vCPUs (Intel Xeon).", "Together these used 72 vCPU-seconds."]}}